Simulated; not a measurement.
{"formula": "AgBi2VO6", "space_group": "R3", "property": "spin–orbit splittings at the band edges", "method": {"name": "r²SCAN with spin–orbit coupling", "program": "dft", "known_error": "In our tests on 11 semiconductors with no atom heavier than tellurium, r²SCAN's split-off energies were typically 5% under the measured ones (in Carrier and Wei, arXiv:cond-mat/0403409), while its gaps are usually too narrow, and its spin splittings have had only one test against measurement (Sakano et al., arXiv:1205.3005)."}, "notes": ["The bands, and so the gap, were made self-consistent with spin–orbit coupling, with no atom moved.", "Coordinates of k are in the reciprocal axes of the conventional cell.", "The remaining notes are on the crystal's structure and ground state.", "r²SCAN puts Cu's and Ag's filled d levels too high, so such a compound's gap is typically 0.8 to 1.5 eV too narrow, and can close.", "With spin–orbit coupling a gap in r²SCAN is usually too narrow, so it needn't be nearer the real one than the gap without."], "caution": "The crystal's structure or ground state is in some doubt; see the notes after the results.", "values": {"r²SCAN_gap_without_the_coupling_eV": 1.74, "r²SCAN_gap_with_the_coupling_eV": 1.55, "valence_top_at": "near k = (0.29, −0.02, 0.56)", "conduction_bottom_at": "near k = (0.31, −0.15, 1.4)", "valence_spin_splitting_meV": 50, "conduction_spin_splitting_meV": 190}, "structure": {"cell": {"a": 5.808, "c": 14.346}, "sites": [["Ag", "3a", 0, 0, 0], ["Bi", "3a", 0, 0, 0.2533], ["Bi", "3a", 0, 0, 0.75], ["V", "3a", 0, 0, 0.4692], ["O", "9b", 0.0064, 0.7453, 0.3638], ["O", "9b", 0.0592, 0.2946, 0.5225]], "relaxed_in": "r²SCAN", "starting_structure": "a calculated one from the Alexandria database"}, "ground_state": {"method": "r²SCAN", "program": "dft", "energy_above_hull_meV_per_atom": 89, "magnetic_order": "none"}, "notes_on_the_results": {"notes": ["Without the coupling, neither edge is a threefold level that lies clear of the other bands, so no split-off energy is given.", "Spins at the valence edge: the band's two branches lie 50 meV apart. The edge is a valley away from the k-points at which time reversal makes them meet, so it has no linear coefficient. Of such points the band comes nearest to the edge at the zone-boundary point k = (0.5, 0, 0.5), 194 meV lower, near which its branches part by 2αk, with α of 0.32 eV Å roughly along [1 1 0], 0.09 roughly along [3 −2 2], and next to nothing at right angles to both.", "Spins at the conduction edge: the band's two branches lie 187 meV apart. The edge is a valley away from the k-points at which time reversal makes them meet, so it has no linear coefficient. Of such points the band comes nearest to the edge at the zone-boundary point k = (0, 0, 1.5), 160 meV higher, near which its branches part by 2αk, with α of 0.63 eV Å along [0 0 1] and 0.36 across it.", "The remaining notes are on the crystal's structure and ground state.", "By learned potentials' estimate, a mixture with Bi₃VO₇ (from OQMD, space group P-1), which is large and not calculated here, lies about 6 meV per atom below the lowest calculated mixture of competing phases. That is too little for an estimate to count, so the energy above the hull may be too low. The estimate rests on a structure that a learned potential relaxed, and DFT didn't."]}, "run_times": {"this_property": ["r²SCAN+SOC single point with band energies (10 atoms, 4×4×4 k-mesh, with a search for the band edges over many further k-points): 15 s on 16 vCPUs (AMD EPYC)."]}}